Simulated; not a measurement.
{"formula": "CeNCl", "space_group": "P4/nmm", "property": "spin–orbit splittings at the band edges", "method": {"name": "r²SCAN with spin–orbit coupling", "program": "dft", "known_error": "In our tests on 11 semiconductors with no atom heavier than tellurium, r²SCAN's split-off energies were typically 5% under the measured ones (in Carrier and Wei, arXiv:cond-mat/0403409), while its gaps are usually too narrow, and its spin splittings have had only one test against measurement (Sakano et al., arXiv:1205.3005)."}, "notes": ["The bands, and so the gap, were made self-consistent with spin–orbit coupling, with no atom moved.", "The crystal has an inversion, which with time reversal keeps every level twofold, so no band's spins are split.", "Coordinates of k are in the reciprocal axes of the conventional cell.", "The remaining notes are on the crystal's structure and ground state.", "The gap in r²SCAN is typically 20 to 30% too narrow, by our tests."], "structure": {"origin_choice": 2, "cell": {"a": 3.947, "c": 6.995}, "sites": [["Ce", "2c", 0.25, 0.25, 0.1642], ["N", "2a", 0.75, 0.25, 0], ["Cl", "2c", 0.25, 0.25, 0.6298]], "relaxed_in": "r²SCAN", "starting_structure": "a calculated one, made by putting other elements into a structure from the Materials Project or the Crystallography Open Database and relaxing it with the learned potential PET-OMat"}, "values": {"r²SCAN_gap_without_the_coupling_eV": 1.54, "r²SCAN_gap_with_the_coupling_eV": 1.42, "valence_top_at": "near k = (0.27, 0.27, 0)", "conduction_bottom_at": "Z", "valence_spin_splitting_meV": 0, "valence_spin_splitting_coefficient_α_eV_Å": 0, "conduction_spin_splitting_meV": 0, "conduction_spin_splitting_coefficient_α_eV_Å": 0}, "ground_state": {"method": "r²SCAN", "program": "dft", "energy_above_hull_meV_per_atom": 0, "magnetic_order": "none"}, "notes_on_the_results": {"notes": ["Without the coupling, neither edge is a threefold level that lies clear of the other bands, so no split-off energy is given."]}, "run_times": {"this_property": ["r²SCAN+SOC single point with band energies (6 atoms, 96 k-points, with a search for the band edges over many further k-points): 6 s on 16 vCPUs (Intel Xeon)."]}}